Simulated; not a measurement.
{"formula": "AcSBr", "space_group": "P2_1/c", "property": "relaxed structure and formation energy", "method": {"name": "r²SCAN+rVV10", "program": "dft", "known_error": "On compounds with a large volume per atom in our tests, it missed measured formation enthalpies by 0.06 eV per atom and volumes by 1.7% on average."}, "notes": ["A learned potential took the relaxation's first steps, and DFT finished it. No distortion of lower symmetry was looked for, except any that an order of spins or orbitals brings, so the crystal may be unstable against one.", "The values with spin–orbit coupling rest on a further run, with no atom moved. All the others leave it out.", "The hull is built from a list of measured and predicted phases of these elements, in the same method. Most of those were relaxed by a learned potential and then loosely by DFT, which in a few left the potential's cell as it was.", "The formation energy is relative to fcc Ac, orthorhombic S₈ and solid Br₂.", "Actinium has no stable isotope, so this crystal is radioactive.", "The gap in r²SCAN+rVV10 is typically 20 to 30% too narrow, by our tests."], "values": {"formation_energy_eV_per_atom": -2.486, "energy_above_hull_meV_per_atom": 4, "cohesive_energy_eV_per_atom": 5.29, "band_gap_eV": 3.6, "gap_is_direct": false, "least_direct_gap_eV": 3.68, "density_g_per_cm3": 5.83, "volume_Å3_per_atom": 32.2, "magnetic_order": "none", "formation_energy_with_spin_orbit_eV_per_atom": -2.479, "band_gap_with_spin_orbit_eV": 3.61, "least_direct_gap_with_spin_orbit_eV": 3.67, "dimensions_of_bonding": 3, "is_polar": false, "nearest_neighbours_Å": {"Ac–S": 2.93, "Ac–Br": 3.16}, "neighbours": {"Ac": "4 S at 2.93 to 2.96 Å and 3 Br (1 at 3.16, 1 at 3.22 and 1 at 3.36 Å)", "S": "4 Ac at 2.93 to 2.96 Å", "Br": "3 Ac (1 at 3.16, 1 at 3.22 and 1 at 3.36 Å)"}, "lowest_mixture_of_other_formulas": [{"formula": "Ac4S3Br6", "space_group": "C2/c", "share_of_atoms": 0.722, "formation_energy_eV_per_atom": -2.464, "structure_is_by_analogy": true}, {"formula": "Ac2S3", "space_group": "Pnma", "share_of_atoms": 0.278, "formation_energy_eV_per_atom": -2.557, "structure_is_by_analogy": true}], "energy_above_that_mixture_meV_per_atom": 4}, "structure": {"cell": {"a": 7.373, "b": 7.382, "c": 7.174, "beta": 98.21}, "sites": [["Ac", "4e", 0.1888, 0.0299, 0.2853], ["S", "4e", 0.0438, 0.7427, 0.5062], ["Br", "4e", 0.4048, 0.0999, 0.724]], "relaxed_in": "r²SCAN+rVV10", "before_relaxation": {"source": "a guess, made by putting other elements into another crystal's structure, and relaxing or resizing it with learned potentials", "space_group": "P2_1/c", "cell": {"a": 7.282, "b": 7.445, "c": 7.16, "beta": 97.47}, "sites": [["Ac", "4e", 0.1873, 0.0365, 0.2839], ["S", "4e", 0.0528, 0.7425, 0.5051], ["Br", "4e", 0.3961, 0.0929, 0.7276]]}}, "notes_on_the_results": {"notes": ["Through its 4 S and 3 Br, Ac shares edges with 7 Ac, and corners with 4 Ac.", "Another structure of this formula, one built by analogy with a form of LaSBr, in space group Pbca, lies 1 meV per atom below the crystal, which counts as a tie, and has nearly the same volume.", "The relaxed crystal is itself among the listed phases, one built by analogy with a form of PrSBr.", "No moments survive from a start with parallel spins.", "The band gap is indirect, from a point near k = (0.5, 0.33, 0) to Γ. The least direct gap lies at the zone-boundary point k = (0.5, 0, 0). Here k is in the reciprocal axes of the conventional cell."]}, "run_times": {"relaxation_and_ground_state": ["The learned potential PET-MAD, first guess at the structure, which DFT may not use (12 atoms): 11 s on 4 vCPUs (AMD EPYC).", "r²SCAN+rVV10 single point, 2 runs (12 atoms): 41 s (3×3×3 k-mesh) and 1.8 min (36 k-points, spin-polarised) on 4 vCPUs (Intel Xeon).", "r²SCAN+rVV10 single point (12 atoms, 96 k-points): 26 s on 16 vCPUs (Intel Xeon).", "r²SCAN+rVV10 relaxation (12 atoms, 36 k-points, 9 steps): 2.4 min on 16 vCPUs (Intel Xeon).", "r²SCAN+rVV10 single point with band energies, 2 runs (12 atoms, 24 k-points): 19 s (bands at 30 k-points) and 36 s (bands at 73 k-points) on 16 vCPUs (Intel Xeon).", "r²SCAN+rVV10+SOC single point with band energies (12 atoms, 3×3×3 k-mesh, bands at 15 k-points): 68 s on 16 vCPUs (AMD EPYC).", "Together these used 88 vCPU-minutes."]}}